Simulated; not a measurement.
{"material": "amorphous In₃₆Zn₃₆Sn₂₈ oxide", "nominal_atomic_percent": {"In": 14.63, "O": 59.35, "Sn": 11.38, "Zn": 14.63}, "how_its_cells_were_made": "The learned potential PET-MAD-S 1.6 cooled 6 melts of about 96 atoms (starting temperature 3100 to 3900 K) at 75 to 240 K/ps, with its pressure corrected to DFT's, to 45% of their starting temperature, and then to 300 K in a few ps. VASP, in r²SCAN+rVV10 without spin, then relaxed each glass's atoms and volume at 0 K. Springs kept the hot anions from pairing. So fast a quench leaves more disorder than a real glass has, and the composition may really crystallise or unmix.", "cell": "Number 5 of 6. One cell's values scatter about the glass's.", "atoms_in_the_cell": {"In": 14, "O": 58, "Sn": 11, "Zn": 15}, "structure": {"method": "A learned potential's quench, last relaxed in r²SCAN+rVV10 by our DFT code.", "cubic_cell_side_angstrom": 10.732, "positions_angstrom": {"In": [[3.86, 10.06, 4.52], [4.57, 5.33, 6.27], [2.59, 6.92, 9.09], [3.32, 3.69, 0.02], [0.43, 10.01, 5.24], [9.16, 10.69, 1.67], [8.15, 8.17, 10.43], [9.7, 3.31, 2.16], [9.67, 5.21, 9.97], [4.28, 4.44, 3.13], [6.58, 8.16, 4.68], [2.07, 7.12, 4.58], [8.58, 9.35, 7.02], [0.06, 4.89, 5.2]], "O": [[6.54, 6.03, 4.2], [6.5, 4.76, 7.15], [8.36, 2.48, 4.77], [2.3, 7.8, 2.45], [5.33, 3.75, 4.91], [1.34, 6.11, 6.27], [5.25, 0.91, 4.71], [7.18, 0.87, 2.39], [7.2, 7.62, 6.69], [0.27, 3.31, 6.67], [6.47, 7.41, 9.45], [2.19, 4.94, 9.33], [10.67, 1.41, 2.05], [10.58, 4.84, 1.04], [6.83, 9.98, 8.14], [0.87, 7.14, 10.5], [7.57, 10.11, 5.28], [4.17, 6.82, 7.66], [0.01, 3.3, 9.43], [5.1, 8.84, 3.16], [0.43, 3.7, 3.55], [7.93, 7.95, 2.96], [1.8, 10.02, 0.24], [2.97, 0.64, 6.18], [3.22, 3.76, 6.84], [2.23, 8.99, 5.39], [5.08, 4.32, 9.76], [5.46, 5.94, 1.67], [2.83, 5.09, 1.62], [10.09, 0.11, 6.9], [2.61, 0.19, 3.02], [6.39, 1.83, 9.99], [4.76, 10.62, 0.69], [8.02, 3.85, 9.63], [3.86, 7.43, 10.71], [3.08, 2.84, 4.04], [9.72, 5.95, 8.1], [8.3, 2.04, 7.66], [9.44, 8.59, 8.8], [10.5, 9.62, 3.26], [8.83, 5.24, 5.35], [0.3, 6.46, 3.46], [8.71, 2.01, 0.66], [8.25, 6.29, 0.59], [7.68, 3.99, 2.28], [2.58, 2.17, 9.32], [2.29, 2.29, 1.3], [5.47, 1.95, 7.28], [1.49, 8.62, 8.26], [10.43, 0.5, 9.82], [5.06, 9.09, 6.03], [0.41, 1.29, 4.82], [10.0, 8.27, 5.75], [3.79, 6.05, 4.44], [7.39, 9.91, 0.44], [4.92, 2.91, 1.68], [9.9, 8.95, 0.78], [4.23, 9.57, 8.71]], "Sn": [[9.68, 1.9, 6.12], [1.65, 3.46, 8.12], [6.37, 3.29, 8.52], [1.48, 1.97, 3.26], [5.6, 8.27, 7.86], [1.18, 6.23, 1.58], [7.33, 6.07, 2.37], [6.79, 2.49, 1.13], [9.19, 2.08, 9.44], [4.1, 2.27, 5.75], [0.3, 9.19, 9.87]], "Zn": [[6.13, 9.9, 1.92], [3.84, 1.16, 1.72], [2.86, 9.89, 7.38], [6.08, 0.2, 6.57], [6.02, 10.68, 9.8], [1.38, 9.56, 2.14], [0.1, 7.29, 7.27], [7.24, 4.2, 5.04], [7.16, 1.04, 4.3], [1.32, 1.31, 10.62], [9.68, 7.89, 3.77], [4.18, 7.42, 2.0], [8.13, 5.93, 7.05], [3.59, 9.37, 10.55], [5.42, 6.11, 10.37]]}}, "density": {"method": "The volume that VASP's r²SCAN+rVV10 gave after the learned potential's quench.", "known_error": "It was 4% from the measured density (root mean square) in 45 oxide glasses and dense films.", "g_per_cm3": 6.48}, "thermal_conductivity": {"method": "Calculated by the harmonic theory of Allen and Feldman, in r²SCAN+rVV10 without spin, by our plane-wave PAW DFT code. That relaxed the cell's atoms again at its volume, to 0.003 eV/Å, and found its force constants by perturbation theory, at 500 eV and Γ. They were interpolated to 4×4×4 wavevectors, with the long-ranged forces of the Born charges. A mode's diffusivity sums its couplings to the others by the heat flux, and we gave that sum's delta function a Gaussian's standard deviation of 1 meV, which is four spacings of the lower half of the modes. The modes have Bose–Einstein statistics, and the structure is frozen at every temperature. Anharmonicity, the long free paths of sound waves, any electrons' heat and a film's interfaces are left out.", "known_error": "It usually reads low, and it failed its check on films. For about 55 bulk oxide glasses at room temperature, it gave a median 0.8 of the measured value, and 0.65 to 1.1 for eight in ten. About a quarter of those were measured as diffusivities, which we multiplied by our own heat capacities. For 19 oxide and nitride films the median was 0.8 too, but that range was 0.5 to 1.6, and it predicted the changes between one laboratory's films no better than assuming none. In–Zn and In–Ga–Zn oxides read 0.45 to 0.75, and no oxide of Hf or Zr could be checked. Other temperatures are nearly unchecked, and the cold values can be much lower still, as Si₃N₄'s was at 100 K.", "at_300_k_w_per_m_k": 0.816, "along_x_y_and_z_at_300_k_w_per_m_k": [0.863, 0.771, 0.815], "by_temperature_w_per_m_k": {"100 K": 0.47, "150 K": 0.609, "200 K": 0.705, "250 K": 0.771, "300 K": 0.816, "400 K": 0.871, "500 K": 0.901, "600 K": 0.919}}, "dielectric_response": {"method": "Perturbation theory in r²SCAN+rVV10 by our DFT code, on a shifted 2×2×2 mesh, with the ions' part from the harmonic modes at Γ. One soft mode can dominate that part in a cell.", "known_error": "These weren't themselves checked against measurements. In 356 oxide cells both constants were a median 2% above those of a method in VASP, whose static constant erred by about 25% against measured oxides. That one was 1.6 to 1.8 times too high for five of nine films with much La or Zr, and only 0.4 to 0.6 of the four highest measured constants, those of Nb₂O₅, SrTa₂O₆, LaLuO₃ and a bismuth borate.", "electronic_dielectric_constant": 4.44, "static_dielectric_constant": 13.7, "mean_born_charges_e": {"In": 3.27, "O": -2.11, "Sn": 3.97, "Zn": 2.17}}, "notes_on_the_results": {"remarks": ["2 of the 6 melts showed Bragg peaks at first, and ended amorphous only when cooled again, faster."]}, "run_times": ["r²SCAN+rVV10 relaxation, perturbation theory with a field and Allen–Feldman sums in our DFT code (98 atoms): 645 s on 16 vCPUs (AMD EPYC)."]}